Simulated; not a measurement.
{"formula": "MgAu2Zn2Ga2", "space_group": "C2/m", "property": "orbital make-up of the electronic states", "method": {"name": "r²SCAN, with Löwdin's projections of the states", "program": "our DFT code", "known_error": "In our tests on 61 crystals, our DFT code and VASP agreed within 0.05 eV on a centre and 1 point on a share nine times in ten, but another choice of orbitals often changes a share by 10 to 60% of itself, and typically moves a centre by 0.1 eV, or by 0.3 for an early metal's d and 0.7 for a metal's p."}, "notes": ["Our DFT code projects the states on free atoms' orbitals, made orthogonal by Löwdin's method, and our own script averages over energy, so counts and shares are approximate.", "A shell's centre is the mean energy of the middle 80% of its filled states, over all its element's atoms, and its marks are the means around their 10% and 90% points. Its count includes its share of the bonds, so a formally empty shell has one too.", "In our tests against measurement (in arXiv:1505.05245 and arXiv:2007.11150), r²SCAN put the d states of Zn and Cd 1.6 to 3.2 eV too high.", "Energies are from the Fermi level, and states are counted down to −12 eV, or −17 for Zn 3d, Ga 4s and Ga 4p. A shell may have gaps between its marks, so its centre is a mean and needn't be a level. Weight in a distant band can pull a mark far out, and the centre too.", "Densities of states are of both spins, and are converged to about 5%, except beside narrow peaks and in dips. Those at the Fermi level are averaged over about 0.1 eV, so beside a steep edge they take in its tail.", "These states are calculated without spin–orbit coupling, which would split Au 5d."], "caution": "Some of these results are doubtful; see the notes after them.", "values": {"filled_shells": {"Au 5d": {"electrons_per_atom": 9.6, "centre_eV": -5.74, "lower_mark_eV": -7.2, "upper_mark_eV": -4.4}, "Zn 3d": {"electrons_per_atom": 10.0, "centre_eV": -7.81, "lower_mark_eV": -8.1, "upper_mark_eV": -7.0}, "Ga 4s": {"electrons_per_atom": 1.5, "centre_eV": -6.87, "lower_mark_eV": -9.8, "upper_mark_eV": -1.8}, "Ga 4p": {"electrons_per_atom": 2.9, "centre_eV": -3.74, "lower_mark_eV": -7.8, "upper_mark_eV": -0.7}}, "states_at_the_fermi_level_per_eV_per_atom": 0.22, "mean_states_per_eV_per_atom_in_ranges_from_the_fermi_level": {"−1.5 to 0 eV": 0.27, "−0.3 to 0 eV": 0.24, "0 to 0.3 eV": 0.22, "0 to 1.5 eV": 0.27}, "shares_at_the_fermi_level_percent": {"Ga 4p": 42, "Ga 4s": 8, "Au 5d": 8, "Zn 3d": 1, "the rest": 41}, "states_at_the_fermi_level_per_eV_per_atom_of_its_element": {"Au 5d": 0.06, "Zn 3d": 0.005, "Ga 4s": 0.06, "Ga 4p": 0.32}}, "structure": {"cell": {"a": 7.596, "b": 4.389, "c": 7.646, "beta": 108.96}, "sites": [["Mg", "2a", 0, 0, 0], ["Au", "4i", 0.2545, 0, 0.7615], ["Zn", "4i", 0.1325, 0, 0.4], ["Ga", "4i", 0.3984, 0, 0.1966]], "relaxed_in": "r²SCAN", "starting_structure": "a calculated one from the Alexandria database"}, "ground_state": {"method": "r²SCAN", "program": "our DFT code", "energy_above_hull_meV_per_atom": 66, "magnetic_order": "none"}, "notes_on_the_results": {"notes": ["Within 1.5 eV of the Fermi level the density of states, per eV and atom and averaged over about 0.1 eV, is highest (0.32) at the lower end of that range. Within 1.5 eV of the Fermi level it is lowest (0.22) at the Fermi level.", "The rest of the states lies in shells that aren't named, such as most elements' outer s, or in no orbital, as between the atoms. At the Fermi level it is so large that the named shells are a poor description. Most metals' empty p shells aren't projected on, so their neighbours' counts and shares take in part of that weight.", "The remaining notes are on the crystal's structure and ground state.", "The crystal's structure is within 0.1 Å of space group R-3m."]}, "run_times": {"this_property": ["Our DFT code, r²SCAN single point with density of states (7 atoms, 500 k-points, 2,916-point k-mesh for the density of states): 30 s on 16 vCPUs (AMD EPYC)."]}}